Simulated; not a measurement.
{"film": "amorphous Ga₂O₃", "defect": "one F in place of an O", "series": "F atoms in place of O in amorphous Ga₂O₃, from site to site", "method": "Plane-wave PAW DFT in our DFT code, at the one k-point (¼, ¼, ¼) and at the film's own fixed lattice. r²SCAN found the structures, with the middle of a smooth cutoff at 330 eV in the searches and then at 540 eV. HSE06, DD-PBE0 and HISS are single points at those structures, at 510 eV. DD-PBE0 has 1/ε∞ = 0.307 of exact exchange, by the film's calculated ε∞, and HISS is a double range-separated hybrid. An even number of electrons was relaxed without spin, and then tested for a lower magnetic state in r²SCAN, but not in the hybrids. \"HSE06, relaxed\" is no single point, but has each structure converged again in HSE06. At each charge DFT relaxed starting structures about the site. Where a first round of those gave a form of the wanted sort, with an even number of electrons, a learned potential proposed more. The lowest form of that sort was taken, which needn't be the lowest in the cell. Where hops were searched, it then settled, step by step, into any lower minimum that it reaches with its charge kept, either over less than 0.2 eV or, if that minimum is no hop away, by a way no higher than its lowest hop. The film wasn't annealed about it. At +1 it's the ion F⁻ at the chosen O's site, or within 2.5 Å of it. At −1, r²SCAN searched for a form that traps two further electrons on metals, of which one lies within 4.2 Å of that site or of the ion. Where there is none, or the level (+1/−1) lies over the conduction edge, it's a shallow donor as far as this search shows, and any such trap is at most metastable. Its starts had the ion at or beside its site, so that form and level are for an ion that has had no time to diffuse away. Parting into a neutral vacancy and a distant ion is often lower, and is estimated apart, where both were calculated. That adds the vacancy's formation energy to that of the added ion that is its cell's lowest in r²SCAN, with no interaction or barrier. Charge 0 wasn't searched, since all three traps of one electron that we tested gave it to the band in a larger cell. A formation energy has the Fermi level at the same method's conduction edge, counts F from ½F₂ and O from ½O₂ at rest, and has Kumagai and Oba's correction for a charge's images. A level (q/q′) is the Fermi level at which those charges' lowest forms tie. Unless they say otherwise, levels are counted from the same method's conduction edge in the perfect cell, with its atoms at rest, so a positive one is in the band. The valence edge is that cell's highest filled level, and a level under it means that the holes would rather be in the band. Two charges' forms may lie at different places, and what is calculated from both then includes the energy of that move. The edges are from a 2×2×2 mesh through Γ. Electrons that spread over more than a quarter of the atoms are the band's, and give no value. Atoms' charges and spins, lengths and harmonic wavenumbers are r²SCAN's, the last with all but the defect's own atoms held. A free energy adds the ideal gases, those atoms' modes and an O₂'s spin states, less the chosen O's three modes for each O of the film that those atoms include or replace, and no other change in the film's vibrations or edges. To see whether the glass itself had relaxed, each of r²SCAN's forms was undone and relaxed, which can miss a gain. A form one hop away wasn't, and may include one. It's the end of a hop that was recorded, and others may end lower. In, Ga and Zn count as bonded to O, F or N within 2.65, 2.35 and 2.5 Å, and to Cl within 0.35 more. Two anions are bonded within 2.1 Å, or 2.3 with Cl. A metal's count of O leaves out an added O₂. Its bond to O is broken or made if it passes that length by 0.15 Å on both sides. Coordinates are in Å from the middle of the defect's anions, or from the O that has most of a lone hole, as are a form's distances to the chosen site and to other forms. The film's change leaves out any atom that is added or taken out, with its bonds.", "film's_making": "The film is modelled by 8 cubic, periodic and stoichiometric cells of 180 atoms, with no surface and no hydrogen of their own. A learned potential cooled each from a melt, at 10 K/ps from 1,900 to 700 K, at no pressure. r²SCAN relaxed the cells to zero pressure, though a cube keeps a shear stress of about 1 GPa, and aged them: it put a vacancy (neutral, and +2) or a proton at each O, or a hydride beside each metal atom, relaxed, undid that and relaxed again, and kept any form that was over 0.04 eV lower with no O–O or metal–metal bond. A wider search can still find lower ones. A sputtered or ALD film isn't made so, and its structure may differ.", "known_errors": "At 30 sites of ten such defects in three compositions, r²SCAN's search was repeated with up to twice the starts and other random shakes. Of their 55 forms, 51 kept their energy within 0.05 eV. The other four differed by 0.3 to 0.5 eV (20 to 35% of r²SCAN's mean gap), two each way, so a search can miss a lower form. The two that fell were among the five traps beside F or Cl, so the level (+1/−1) may well be too high, there by 0.15 eV. In cells four times as large, relaxed again in r²SCAN at the lower cutoff and with no new search, 55 formation energies moved by 0.13 eV, and 39 levels by 0.12 (root mean squares; both about 9% of that gap). Those of charged added O, of two holes and of two trapped electrons moved by up to 0.5. At the same structures, 16 r²SCAN levels differed in VASP by 0.04 eV, and 47 formation energies by 0.08 (root mean squares; 3 and 6% of that gap). From each method's conduction edge, 27 two-electron levels of added O, and of N, F or Cl in an O's place, lay on average 0.60 eV higher in r²SCAN than in the RPA with G₀W₀'s edge, and 0.42 higher in HSE06 (20 and 14% of G₀W₀'s gap). DD-PBE0's and HISS's differed from the RPA's by 2 and 4% of it (root mean squares).", "lab_check": "No energy or level of this defect in an amorphous film was compared with a measurement, so those and their trends with composition are unchecked. In crystals, the enthalpies of making ZnF₂ and GaF₃ from their metals' oxides and F₂, with O₂ given off, were compared with measured ones, at 298 K and with r²SCAN's harmonic modes. HSE06's were 2.5% off (0.05 eV for each F; a root mean square), within our bar of 0.2 eV, r²SCAN's and DD-PBE0's 3%, and HISS's 6%. In crystalline In₂O₃ and ZnO, r²SCAN's search found no form that traps further electrons. That agrees with measured films of In₂O₃ and (Mg,Zn)O, in which F is a shallow donor, though most of their F gives no carrier. HSE06's gap of amorphous InGaZnO₄ is 21% under measured ones, and DD-PBE0's and HISS's are 8 to 9% over.", "cell": {"atoms": "Ga72 O108", "side_Å": 12.87, "film's_density_g/cm³": 5.26}, "site": "cell 5, site 112 (Ga3), an O that was chosen at random, apart from its cell's others", "that_O_in_the_perfect_film": {"its_metals_(and_how_many_O_each_has)": "Ga at 1.82 Å (4 O), Ga at 1.87 Å (5 O), Ga at 2.16 Å (5 O)", "Bader_charge_e": -1.32, "electron's_potential_energy_over_the_mean_at_O_eV": -0.09, "atoms_within_3.5_Å_of_it_xyz": "O 0.00 0.00 0.00; Ga -1.62 -0.49 0.69; Ga 1.12 1.49 -0.06; Ga -0.77 -0.17 -2.01; O -0.12 1.62 -1.93; O -2.30 -0.78 -1.01; O 0.70 -1.25 -2.50; O 1.83 1.40 1.76; O -1.49 -2.18 1.31; O 0.34 3.16 0.23; O -2.73 0.33 1.87; Ga -1.21 2.98 -0.93; Ga 0.04 -3.17 1.22; O 2.79 1.86 -0.83"}, "cell's_gap_eV": {"r²SCAN": 2.28, "HSE06": 3.43, "DD-PBE0": 4.73, "HISS": 4.48, "HSE06, relaxed": 3.5}, "calculated_static_permittivity_in_the_correction": 11.1, "charges": [{"charge": "+1", "starting_structures": "23, of which 1 went to another place or bonding", "it_is": "a fluoride ion", "its_anions": [{"atom": "F", "its_metals_(and_how_many_O_each_has)": "Ga at 1.83 Å (3 O), Ga at 2.15 Å (4 O)", "Bader_charge_e": -0.78}], "from_the_chosen_site_Å": 0.85, "film's_change": {"furthest_move": "O by 0.71 Å", "move_over_0.5_Å": "2 O", "bonds_broken": "1 Ga–O", "bonds_made": "1 Ga–O"}, "atoms_within_3.5_Å_xyz": "F 0.00 0.00 0.00; Ga -1.75 -0.50 -0.16; Ga 1.11 1.64 -0.84; O -0.24 1.36 -2.15; O 1.84 1.55 0.91; O -1.58 -2.19 0.39; O -2.84 0.35 1.00; O -2.29 -0.68 -1.89; Ga -0.03 -3.17 0.39; Ga -0.94 -0.10 -3.15; O 0.29 3.29 -0.51; O 3.01 -1.22 0.93; Ga -2.08 1.14 2.52; O -1.02 2.57 2.12; Ga 0.88 2.67 2.06", "its_own_atoms'_wavenumbers_cm⁻¹": [495, 269, 131], "formation_energy_eV": {"r²SCAN": -0.21, "HSE06": -0.01, "DD-PBE0": 0.46, "HISS": 0.27, "HSE06, relaxed": 0.02}, "of_which_the_images'_correction_in_r²SCAN_eV": 0.12, "to_add_for_a_free_energy_eV": {"against": "1 bar of F₂ and 0.2 bar of O₂", "100 °C": -0.07}}, {"charge": "−1", "starting_structures": "60, of which 7 shared their charge with a band, or had no bond to hold it", "it_is": "a fluoride ion, with two electrons trapped near it", "its_anions": [{"atom": "F", "its_metals_(and_how_many_O_each_has)": "Ga at 1.95 Å (4 O), Ga at 2.15 Å (4 O)", "Bader_charge_e": -0.82}], "trapped_electrons": {"of_the_highest_filled_level": "Ga with 3 O has 27% (and gains 0.69 e), Ga with 4 O has 18% (and gains 0.48 e)", "closest_of_those_metals": "Ga–Ga at 2.71 Å, against 3.46 in the perfect film"}, "from_the_chosen_site_Å": 1.67, "film's_change": {"furthest_move": "Ga by 0.44 Å", "bonds_made": "1 Ga–O"}, "atoms_within_3.5_Å_xyz": "F 0.00 0.00 0.00; Ga -0.64 -1.53 1.03; Ga 0.78 -1.18 -1.61; Ga -2.05 1.21 0.58; O 0.33 -2.44 -0.27; O -2.24 -0.58 1.16; O -0.16 0.14 -2.61; O 2.38 -0.26 -1.13; Ga 0.06 2.83 0.05; O 2.41 0.12 1.76; O 0.15 -1.44 2.72; Ga -1.68 1.24 -2.43; O -2.92 0.79 -1.09; Ga 3.31 -0.91 0.38; O 0.98 2.80 1.78", "its_own_atoms'_wavenumbers_cm⁻¹": [383, 296, 179], "trapped_electrons'_Kohn–Sham_level_from_the_conduction_edge_eV": {"r²SCAN": -1.5, "HSE06": -2.22, "DD-PBE0": -3.36, "HISS": -2.88, "HSE06, relaxed": -2.26}, "formation_energy_eV": {"r²SCAN": 0.24, "HSE06": 0.01, "DD-PBE0": -0.5, "HISS": -0.25, "HSE06, relaxed": -0.02}, "of_which_the_images'_correction_in_r²SCAN_eV": 0.12, "to_add_for_a_free_energy_eV": {"against": "1 bar of F₂ and 0.2 bar of O₂", "100 °C": -0.07}}], "between_the_charges'_forms_in_r²SCAN_Å": {"+1 and −1": 1.7}, "levels_from_the_conduction_edge_eV": {"(+1/−1)": {"r²SCAN": 0.22, "HSE06": 0.01, "DD-PBE0": -0.48, "HISS": -0.26, "HSE06, relaxed": -0.02}}, "stablest_of_these_charges_at_the_conduction_edge,_before_any_hop": {"r²SCAN": "+1", "HSE06": "+1", "DD-PBE0": "−1", "HISS": "−1", "HSE06, relaxed": "−1"}, "those_methods_agree_on_it": false, "formation_energy_of_this_site's_bare_vacancy,_before_any_settling_elsewhere,_by_charge_eV": {"+2": {"r²SCAN": 4.77, "HSE06": 5.02, "DD-PBE0": 6.11, "HISS": 6.0, "HSE06, relaxed": 5.08}, "0": {"r²SCAN": 3.89, "HSE06": 3.69, "DD-PBE0": 3.77, "HISS": 4.01, "HSE06, relaxed": 3.69}}, "energy_of_filling_it_from_½F₂,_with_electrons_at_the_conduction_edge_eV": {"from charge 0 to +1": {"r²SCAN": -4.1, "HSE06": -3.7, "DD-PBE0": -3.31, "HISS": -3.74, "HSE06, relaxed": -3.67}, "from charge +2 to +1": {"r²SCAN": -4.97, "HSE06": -5.03, "DD-PBE0": -5.65, "HISS": -5.72, "HSE06, relaxed": -5.06}}, "if_it_parts_into_that_vacancy_and_a_distant_ion": {"added_ions_compared_in_this_cell": 2, "formation_energy_of_the_lowest_at_−1_eV": {"r²SCAN": -3.9, "HSE06": -3.91, "DD-PBE0": -4.51, "HISS": -4.53, "HSE06, relaxed": -3.93}, "its_sum_with_the_neutral_vacancy's_eV": {"r²SCAN": 0.0, "HSE06": -0.22, "DD-PBE0": -0.73, "HISS": -0.52, "HSE06, relaxed": -0.24}, "that_sum_over_the_searched_form_at_−1_eV": {"r²SCAN": -0.24, "HSE06": -0.22, "DD-PBE0": -0.23, "HISS": -0.27, "HSE06, relaxed": -0.23}, "level_(+1/−1)_with_that_sum,_from_the_conduction_edge_eV": {"r²SCAN": 0.1, "HSE06": -0.1, "DD-PBE0": -0.6, "HISS": -0.4, "HSE06, relaxed": -0.13}}, "notes": ["In r²SCAN and HSE06 it's a shallow donor here, unless the ion can leave its site behind, and this form at −1 is at most metastable."], "note_on_the_runs": "A run of rough relaxations has up to four, with the time of all and the steps of the longest.", "run_times": ["rough r²SCAN relaxations of a search, in our DFT code, 26 runs (180 atoms): 140 to 2,677 s each on 4 vCPUs (AMD EPYC, Intel Xeon).", "relaxations with a learned potential, and not DFT, 2 runs (180 atoms): 7 to 11 s each on one shared H100.", "r²SCAN relaxation and single point, in our DFT code, 2 runs (180 atoms): 166 to 444 s each on 8 vCPUs (AMD EPYC, Intel Xeon).", "single points in HSE06, DD-PBE0, HISS, with the search for lower states, in our DFT code, 2 runs (180 atoms): 42 to 49 s each on one H100.", "HSE06 relaxation and single point, in our DFT code, 2 runs (180 atoms): 25 to 29 s each on one H100.", "r²SCAN force constants by finite differences, in our DFT code, 3 runs (180 atoms): 179 to 398 s each on 8 vCPUs (AMD EPYC, Intel Xeon).", "the molecule F₂ in each method, with its modes, in our DFT code (2 atoms): 117 s on 8 vCPUs (AMD EPYC).", "the molecule O₂ in each method, in our DFT code (2 atoms): 46 s on one H200.", "rough r²SCAN relaxations of a search, in our DFT code (180 atoms): 56 s on 8 vCPUs (AMD EPYC).", "r²SCAN relaxation and single point, in our DFT code (180 atoms): 20 s on one H200.", "single points in HSE06, DD-PBE0, HISS, with the search for lower states, in our DFT code (180 atoms): 40 s on one H200.", "HSE06 relaxation and single point, in our DFT code (180 atoms): 26 s on one H200.", "single points in r²SCAN, HSE06, DD-PBE0, HISS, with the search for lower states, in our DFT code (180 atoms): 137 s on one H200.", "single points in HSE06, with the search for lower states, in our DFT code (180 atoms): 42 s on one H200."]}